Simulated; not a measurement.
{"formula": "CdCr2O4", "space_group": "Fd-3m", "property": "the electronic and static permittivities, Born charges and optical vibrations at Γ", "method": {"name": "the dielectric response, starting from the crystal as relaxed in PBEsol", "program": "our DFT code", "run_in": "PBEsol", "as_run": ["Our DFT code calculated the response to a field and the vibrations at Γ by perturbation theory in PBEsol, for the relaxed crystal, in its magnetic order and averaged over that order's domains."], "by_quantity": ["birefringence: PBEsol, of the electrons alone, at long wavelengths; in size", "refractive index: PBEsol, of the electrons alone, at long wavelengths"], "in_general": "Perturbation theory gives the electronic permittivity and, except in most magnets, the Born charges. Where it can't take the ground state's functional, another stands in. Harmonic vibrations give the ions' part. Against measurements, r²SCAN's electronic permittivity was typically 5% off (HSE06's 2%), at worst 31% high or 66% low, and the top frequency 3%. Across 120 crystals, r²SCAN's static permittivity was typically 4% off below 20, and 21% above. Our DFT code gives the electrons' response and force constants. A repeat uses VASP. Our own scripts take slopes where runs give only forces or Berry phases, impose symmetry and sum rules, find the modes, and apply Gonze and Lee's formulas.", "caveats": ["In our tests r²SCAN's ε∞ was 7% above measurement in GaAs, but 29% in Cu₂O, whose band edge has d states."]}, "notes": ["Our DFT code calculated the response to a field and the vibrations at Γ by perturbation theory in PBEsol, for the relaxed crystal, in its magnetic order and averaged over that order's domains."], "caution": "Some of these results are doubtful; see the notes after them.", "structure": {"origin_choice": 2, "cell": {"a": 8.554}, "sites": [["Cd", "8a", 0.125, 0.125, 0.125], ["Cr", "16d", 0.5, 0.5, 0.5], ["O", "32e", 0.2687, 0.2687, 0.2687]], "relaxed_in": "PBEsol", "starting_structure": "a measured one from the Crystallography Open Database"}, "values": {"electronic_permittivity": 6.47, "static_permittivity": 11.9, "refractive_index": 2.544, "birefringence": 0, "lowest_optical_vibration_at_Γ_in_cm⁻¹": 128, "highest_vibration_at_Γ_without_the_longitudinal_shift_in_cm⁻¹": 663, "highest_vibration_at_Γ_with_the_longitudinal_shift_in_cm⁻¹": 663}, "notes_on_the_results": {"notes": ["Electronic permittivity ε∞, with the ions held: 6.47. Well below the gap and above the vibrations, the mean gives a refractive index of 2.544. In PBEsol, whose gaps are usually too narrow, the least direct gap is only 1.31 eV, so the index and the figures that follow from it may be too large. In our tests r²SCAN's ε∞ was 7% above measurement in GaAs, but 29% in Cu₂O, whose band edge has d states.", "Born charges in e, as means over directions: Cd +2.37, Cr +3.01 (principal values +2.19, +2.19 and +4.63), O −2.09.", "Static permittivity, with the ions free and the cell held: 11.9. Of the 5.45 that the ions add to the mean, 3.78 comes from the vibration at 454 cm⁻¹ (kinetic energy 65% O and 35% Cr) and 0.90 from that at 136 cm⁻¹ (49% Cd, 33% Cr and 18% O). The polar vibrations' mean frequency, weighted by what each adds and taken over inverse squares, is 277 cm⁻¹.", "Optical vibrations at Γ, without the longitudinal shift, in cm⁻¹: 128 (×3), 136* (×3), 189 (×3), 275 (×2), 332* (×3), 396 (×3), 410 (×3), 416, 431 (×2), 433 (×2), 454* (×3), 474 (×3), 572 (×3), 582* (×3), 638, 663. Those marked * are infrared-active. The lowest one's kinetic energy is 96% Cd, and the highest one's 100% O. With the field that a long polar wave brings, the polar vibrations reach 632 cm⁻¹ at most, so the highest frequency is still the 663 of one that isn't polar."], "on_the_method": {"caveats": ["In PBEsol, whose gaps are usually too narrow, the least direct gap is only 1.31 eV, so the index and the figures that follow from it may be too large."]}}, "run_times": {"this_calculation": ["Our DFT code, PBEsol DFPT Γ-point phonons, permittivity and Born charges with their ground state (28 atoms, 72 k-points, 96-point k-mesh for the field's response in a reduced basis, spin-polarised): 32 min on 16 vCPUs (AMD EPYC)."]}}